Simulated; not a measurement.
{"formula": "Y4UAs5", "space_group": "I4/m", "property": "relaxed structure and formation energy", "method": {"name": "r²SCAN", "program": "dft", "known_error": "On compounds of Pa to Cm in our tests, with or without rVV10, it missed over 50 measured formation enthalpies by 0.07 to 0.08 eV per atom and 147 volumes by 2.2% on average. Its competing phases and elements may have used any of our builds. Put on one zero, their energies agreed within 0.13 meV per atom in nine of ten, but about one magnetic run in fifty ended in another state."}, "notes": ["A learned potential took the relaxation's first steps, and DFT finished it. No distortion of lower symmetry was looked for, except any that an order of spins or orbitals brings, so the crystal may be unstable against one.", "The values with spin–orbit coupling rest on a further run, with no atom moved and the spins started along c. All the others leave it out. With Pa to Cm we haven't tested the coupling's effect on the formation energy against measurement, and it can differ much between functionals and between programs.", "The hull is built from a list of measured and predicted phases of these elements, in the same method. Most of those were relaxed by a learned potential and then loosely by DFT, which in a few left the potential's cell as it was.", "In our tests the cohesive energies of 22 transition metals missed by 0.4 eV per atom on average, and a compound carries its elements' errors in proportion.", "In our tests the cohesive energies of Th to Cm missed by up to 1 eV per atom.", "The states at the Fermi level are averaged over about 0.1 eV.", "A label such as As1 counts that element's sites, in the structure's order.", "Our list of phases has no other structure of this formula, so none was compared.", "A partly filled 5f shell has several states in r²SCAN, and a calculation can end in one that is up to 0.1 eV per atom above the lowest, with another gap and another ranking of the magnetic orders. In our tests, r²SCAN's volumes for metals with moments on uranium ran from 4% too small to 7% too large.", "The moments on uranium are the spins alone, without the orbital moment, which opposes the spin and is usually as large or larger. The real moments on uranium, and their order, may be quite different, and in many such metals they vanish.", "Uranium has no stable isotope, so this crystal is radioactive.", "r²SCAN can give a metal moments that are too large, or that the real one lacks, and can choose the wrong order."], "caution": "Some of these results are doubtful; see the notes after them.", "values": {"formation_energy_eV_per_atom": -1.691, "energy_above_hull_meV_per_atom": 6, "cohesive_energy_eV_per_atom": 5.32, "band_gap_eV": 0.0, "states_at_fermi_level_per_eV_per_atom": 0.28, "unenhanced_sommerfeld_coefficient_mJ_per_K2_per_mol_of_atoms": 0.66, "density_g_per_cm3": 6.47, "volume_Å3_per_atom": 24.85, "magnetic_order": "ferromagnetic", "kind_of_order_is_decided_in_this_method": true, "net_moment_μB_per_formula_unit": 2.56, "formation_energy_with_spin_orbit_eV_per_atom": -1.686, "band_gap_with_spin_orbit_eV": 0.0, "states_at_fermi_level_with_spin_orbit_per_eV_per_atom": 0.39, "dimensions_of_bonding": 3, "is_polar": false, "nearest_neighbours_Å": {"U–As": 2.91, "Y–As": 2.91}, "neighbours": {"Y": "6 As (1 at 2.91, 4 at 2.92 and 1 at 2.93 Å) [YAs₆ octahedron]", "U": "6 As (4 at 2.91 and 2 at 2.92 Å) [UAs₆ octahedron]", "As1": "2 U at 2.92 Å and 4 Y at 2.92 Å", "As2": "5 Y (1 at 2.91, 3 at 2.92 and 1 at 2.93 Å) and 1 U at 2.91 Å"}, "lowest_mixture_of_other_formulas": [{"formula": "YAs", "space_group": "Fm-3m", "share_of_atoms": 0.6, "formation_energy_eV_per_atom": -1.816, "structure_is_from": "the Materials Project"}, {"formula": "YUAs2", "space_group": "R-3m", "share_of_atoms": 0.4, "formation_energy_eV_per_atom": -1.518, "structure_is_by_analogy": true}], "energy_above_that_mixture_meV_per_atom": 6}, "structure": {"cell": {"a": 9.227, "c": 5.836}, "sites": [["Y", "8h", 0.1994, 0.3999, 0], ["U", "2a", 0, 0, 0], ["As", "2b", 0, 0, 0.5], ["As", "8h", 0.0992, 0.7007, 0]], "relaxed_in": "r²SCAN", "before_relaxation": {"source": "a calculated one from the Alexandria database", "space_group": "I4/m", "cell": {"a": 9.189, "c": 5.818}, "sites": [["Y", "8h", 0.1993, 0.4014, 0], ["U", "2a", 0, 0, 0], ["As", "2b", 0, 0, 0.5], ["As", "8h", 0.0977, 0.7047, 0]]}}, "notes_on_the_results": {"notes": ["Through its 6 As, Y shares edges with 9 Y and 3 U, and corners with 5 Y (Y–As–Y 179 to 180°) and 1 U. Through its 6 As, U shares edges with 12 Y, and corners with 4 Y and 2 U (U–As–U 180°).", "The formation energy is relative to hcp Y (ferromagnetic in r²SCAN, unlike the real metal; the moments lower that metal by about 40 meV per Y atom), α-U and black As (not its usual form).", "Its electrons could fill whole bands, but these overlap the next by at least 1.54 eV. DFT can miss strong correlation in the 5f bands of uranium, so the real states at the Fermi level may be quite different."]}, "run_times": {"relaxation_and_ground_state": ["The learned potential PET-OMat, first guess at the structure, which DFT may not use (10 atoms): 10 s on 4 vCPUs (AMD EPYC).", "r²SCAN single point (10 atoms, 45 k-points, spin-polarised): 15 s on 4 vCPUs (AMD EPYC).", "r²SCAN single point, 4 runs (spin-polarised): from 18 s (10 atoms, 256 k-points, light settings) to 3.9 min (10 atoms, 360 k-points) on 16 vCPUs (AMD EPYC), summing to 4.9 min.", "r²SCAN single point, 3 runs (20 atoms, 180 k-points, spin-polarised): 4.0 to 6.0 min each on 32 vCPUs (AMD EPYC), summing to 14 min.", "r²SCAN relaxation, with its SCF unconverged, 2 runs (spin-polarised): 73 s (10 atoms, 160 k-points, 2 steps) and 2.5 min (20 atoms, 80 k-points) on 16 vCPUs (AMD EPYC).", "r²SCAN relaxation (10 atoms, 160 k-points, spin-polarised, 6 steps): 5.2 min on 16 vCPUs (AMD EPYC).", "r²SCAN relaxation (20 atoms, 80 k-points, spin-polarised, 4 steps): 7.5 min on 32 vCPUs (AMD EPYC).", "r²SCAN single point, 2 runs (10 atoms, 180 k-points, light settings): 8 s and 23 s (spin-polarised) on 4 vCPUs (AMD EPYC).", "r²SCAN single point (20 atoms, 128 k-points, spin-polarised, light settings): 47 s on 16 vCPUs (AMD EPYC).", "r²SCAN single point with band energies (10 atoms, 360 k-points, bands at 125 k-points, spin-polarised): 4.5 min on 16 vCPUs (AMD EPYC).", "r²SCAN single point with density of states (10 atoms, 5×5×5 k-mesh, 10×10×10 k-mesh for the density of states, spin-polarised): 2.7 min on 16 vCPUs (AMD EPYC).", "r²SCAN+SOC single point with density of states (10 atoms, 5×5×5 k-mesh, 10×10×10 k-mesh for the density of states): 1.8 min on 16 vCPUs (AMD EPYC).", "Together these used 18 vCPU-hours."]}}